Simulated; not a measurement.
{"formula": "KB21H18", "space_group": "C2", "property": "Raman spectrum", "method": {"name": "harmonic modes at Γ, from force constants, Born charges and Raman tensors by perturbation theory in r²SCAN, with Placzek's formula for a powder's areas at 532 nm and 300 K, off resonance", "program": "The DFT code, with our own scripts for the modes, their symmetries and their areas", "known_error": "In our tests on 40 insulators, half of 110 measured Raman lines were met within 1.4%, and nine in ten within 7%; the line of largest area was the one that is measured strongest in 8 of 10 crystals (whose spectra we took from memory), and no efficiency was set against a measured one."}, "notes": ["Strongest means of largest area. Widths aren't calculated, and a narrow line may stand taller.", "Only a few kinds of bond are examined in naming a mode's motion, so it may also stretch others.", "Polar modes are given at their transverse frequencies, with only the Raman area that is scattered within about 15 cm⁻¹ of those. Their longitudinal and oblique waves scatter at other frequencies, and are left out of the lines, the total and the shares.", "Stability away from Γ wasn't calculated.", "The remaining notes are on the crystal's structure and ground state.", "The gap in r²SCAN is typically 20 to 30% too narrow, by our tests."], "caution": "Some of these results are doubtful; see the notes after them.", "values": {"lines_allowed_by_symmetry": 237, "strongest_line_cm-1": 363, "strongest_line_percent_of_area": 9, "strongest_line_efficiency_1e-9_per_cm_per_sr": 120, "total_efficiency_1e-9_per_cm_per_sr": 1400, "lines": [{"frequency_cm-1": 34, "symmetry": "B", "area_percent_of_strongest": null, "kinetic_energy_and_motion": "B 73%, K 17%; turns B₂₁H₁₈ groups"}, {"frequency_cm-1": 36, "symmetry": "A", "area_percent_of_strongest": null, "kinetic_energy_and_motion": "B 61%, K 32%"}, {"frequency_cm-1": 45, "symmetry": "B", "area_percent_of_strongest": null, "kinetic_energy_and_motion": "B 75%, K 18%; shifts B₂₁H₁₈ groups"}, {"frequency_cm-1": 46, "symmetry": "A", "area_percent_of_strongest": null, "kinetic_energy_and_motion": "B 75%, K 18%; shifts B₂₁H₁₈ groups"}, {"frequency_cm-1": 60, "symmetry": "B", "area_percent_of_strongest": 2, "kinetic_energy_and_motion": "K 75%, B 22%"}, {"frequency_cm-1": 64, "symmetry": "A", "area_percent_of_strongest": 10, "kinetic_energy_and_motion": "B 87%; shifts B₂₁H₁₈ groups"}, {"frequency_cm-1": 68, "symmetry": "A", "area_percent_of_strongest": 2, "kinetic_energy_and_motion": "K 81%, B 17%"}, {"frequency_cm-1": 71, "symmetry": "A", "area_percent_of_strongest": 13, "kinetic_energy_and_motion": "B 68%, K 22%; turns B₂₁H₁₈ groups"}, {"frequency_cm-1": 78, "symmetry": "B", "area_percent_of_strongest": 6, "kinetic_energy_and_motion": "K 78%, B 19%"}, {"frequency_cm-1": 82, "symmetry": "B", "area_percent_of_strongest": 17, "kinetic_energy_and_motion": "B 69%, K 20%; turns B₂₁H₁₈ groups"}, {"frequency_cm-1": 84, "symmetry": "A", "area_percent_of_strongest": 27, "kinetic_energy_and_motion": "B 62%, K 28%; turns B₂₁H₁₈ groups"}, {"frequency_cm-1": 85, "symmetry": "B", "area_percent_of_strongest": 9, "kinetic_energy_and_motion": "K 76%, B 20%"}, {"frequency_cm-1": 102, "symmetry": "B", "area_percent_of_strongest": "<1", "kinetic_energy_and_motion": "K 61%, B 32%"}, {"frequency_cm-1": 111, "symmetry": "A", "area_percent_of_strongest": 2, "kinetic_energy_and_motion": "B 81%, H 18%; turns B₂₁H₁₈ groups"}, {"frequency_cm-1": 118, "symmetry": "B", "area_percent_of_strongest": "<1", "kinetic_energy_and_motion": "B 61%, K 26%; turns B₂₁H₁₈ groups"}, {"frequency_cm-1": 179, "symmetry": "A", "area_percent_of_strongest": "<1", "kinetic_energy_and_motion": "B 79%, H 21%; stretches B–B antisymmetrically"}, {"frequency_cm-1": 180, "symmetry": "B", "area_percent_of_strongest": "<1", "kinetic_energy_and_motion": "B 79%, H 20%; stretches B–B antisymmetrically"}, {"frequency_cm-1": 258, "symmetry": "B", "area_percent_of_strongest": "<1", "kinetic_energy_and_motion": "B 86%; stretches B–B"}, {"frequency_cm-1": 259, "symmetry": "A", "area_percent_of_strongest": "<1", "kinetic_energy_and_motion": "B 86%; stretches B–B"}, {"frequency_cm-1": 263, "symmetry": "A", "area_percent_of_strongest": "<1", "kinetic_energy_and_motion": "B 86%; stretches B–B"}, {"frequency_cm-1": 264, "symmetry": "B", "area_percent_of_strongest": "<1", "kinetic_energy_and_motion": "B 86%; stretches B–B"}, {"frequency_cm-1": 340, "symmetry": "B", "area_percent_of_strongest": 8, "kinetic_energy_and_motion": "B 88%; stretches B–B antisymmetrically"}, {"frequency_cm-1": 340, "symmetry": "A", "area_percent_of_strongest": 5, "kinetic_energy_and_motion": "B 88%; stretches B–B antisymmetrically"}, {"frequency_cm-1": 344, "symmetry": "A", "area_percent_of_strongest": 11, "kinetic_energy_and_motion": "B 88%; stretches B–B antisymmetrically"}, {"frequency_cm-1": 344, "symmetry": "B", "area_percent_of_strongest": 4, "kinetic_energy_and_motion": "B 88%; stretches B–B antisymmetrically"}, {"frequency_cm-1": 357, "symmetry": "B", "area_percent_of_strongest": 1, "kinetic_energy_and_motion": "B 94%; stretches B–B"}, {"frequency_cm-1": 363, "symmetry": "A", "area_percent_of_strongest": 100, "kinetic_energy_and_motion": "B 94%; stretches B–B"}, {"frequency_cm-1": 471, "symmetry": "B", "area_percent_of_strongest": 1, "kinetic_energy_and_motion": "B 90%; stretches B–B antisymmetrically"}, {"frequency_cm-1": 471, "symmetry": "A", "area_percent_of_strongest": "<1", "kinetic_energy_and_motion": "B 90%; stretches B–B antisymmetrically"}, {"frequency_cm-1": 471, "symmetry": "B", "area_percent_of_strongest": "<1", "kinetic_energy_and_motion": "B 90%; stretches B–B antisymmetrically"}, {"frequency_cm-1": 472, "symmetry": "A", "area_percent_of_strongest": 2, "kinetic_energy_and_motion": "B 90%; stretches B–B antisymmetrically"}, {"frequency_cm-1": 503, "symmetry": "B", "area_percent_of_strongest": "<1", "kinetic_energy_and_motion": "B 87%; stretches B–B antisymmetrically"}, {"frequency_cm-1": 503, "symmetry": "A", "area_percent_of_strongest": "<1", "kinetic_energy_and_motion": "B 87%; stretches B–B antisymmetrically"}, {"frequency_cm-1": 504, "symmetry": "A", "area_percent_of_strongest": "<1", "kinetic_energy_and_motion": "B 87%; stretches B–B antisymmetrically"}, {"frequency_cm-1": 504, "symmetry": "B", "area_percent_of_strongest": "<1", "kinetic_energy_and_motion": "B 87%; stretches B–B antisymmetrically"}, {"frequency_cm-1": 532, "symmetry": "A", "area_percent_of_strongest": 1, "kinetic_energy_and_motion": "B 88%; stretches B–B antisymmetrically"}, {"frequency_cm-1": 532, "symmetry": "B", "area_percent_of_strongest": "<1", "kinetic_energy_and_motion": "B 88%; stretches B–B antisymmetrically"}, {"frequency_cm-1": 533, "symmetry": "B", "area_percent_of_strongest": "<1", "kinetic_energy_and_motion": "B 88%; stretches B–B antisymmetrically"}, {"frequency_cm-1": 533, "symmetry": "A", "area_percent_of_strongest": "<1", "kinetic_energy_and_motion": "B 88%; stretches B–B antisymmetrically"}, {"frequency_cm-1": 557, "symmetry": "B", "area_percent_of_strongest": "<1", "kinetic_energy_and_motion": "B 89%; stretches B–B"}, {"frequency_cm-1": 558, "symmetry": "A", "area_percent_of_strongest": "<1", "kinetic_energy_and_motion": "B 89%; stretches B–B"}, {"frequency_cm-1": 569, "symmetry": "B", "area_percent_of_strongest": "<1", "kinetic_energy_and_motion": "B 91%; stretches B–B antisymmetrically"}, {"frequency_cm-1": 569, "symmetry": "A", "area_percent_of_strongest": "<1", "kinetic_energy_and_motion": "B 90%; stretches B–B antisymmetrically"}, {"frequency_cm-1": 569, "symmetry": "B", "area_percent_of_strongest": "<1", "kinetic_energy_and_motion": "B 91%; stretches B–B antisymmetrically"}, {"frequency_cm-1": 569, "symmetry": "A", "area_percent_of_strongest": "<1", "kinetic_energy_and_motion": "B 91%; stretches B–B antisymmetrically"}, {"frequency_cm-1": 571, "symmetry": "A", "area_percent_of_strongest": "<1", "kinetic_energy_and_motion": "B 84%, H 16%; stretches B–B antisymmetrically"}, {"frequency_cm-1": 572, "symmetry": "B", "area_percent_of_strongest": "<1", "kinetic_energy_and_motion": "B 83%, H 17%; stretches B–B antisymmetrically"}, {"frequency_cm-1": 575, "symmetry": "A", "area_percent_of_strongest": "<1", "kinetic_energy_and_motion": "B 86%; stretches B–B antisymmetrically"}, {"frequency_cm-1": 576, "symmetry": "B", "area_percent_of_strongest": "<1", "kinetic_energy_and_motion": "B 86%; stretches B–B antisymmetrically"}, {"frequency_cm-1": 580, "symmetry": "A", "area_percent_of_strongest": 2, "kinetic_energy_and_motion": "B 89%; stretches B–B antisymmetrically"}, {"frequency_cm-1": 580, "symmetry": "B", "area_percent_of_strongest": 3, "kinetic_energy_and_motion": "B 89%; stretches B–B antisymmetrically"}, {"frequency_cm-1": 581, "symmetry": "A", "area_percent_of_strongest": 2, "kinetic_energy_and_motion": "B 90%; stretches B–B antisymmetrically"}, {"frequency_cm-1": 582, "symmetry": "B", "area_percent_of_strongest": 3, "kinetic_energy_and_motion": "B 90%; stretches B–B antisymmetrically"}, {"frequency_cm-1": 588, "symmetry": "B", "area_percent_of_strongest": 5, "kinetic_energy_and_motion": "B 89%; stretches B–B antisymmetrically"}, {"frequency_cm-1": 588, "symmetry": "A", "area_percent_of_strongest": 2, "kinetic_energy_and_motion": "B 89%; stretches B–B antisymmetrically"}, {"frequency_cm-1": 590, "symmetry": "A", "area_percent_of_strongest": 7, "kinetic_energy_and_motion": "B 89%; stretches B–B antisymmetrically"}, {"frequency_cm-1": 590, "symmetry": "B", "area_percent_of_strongest": "<1", "kinetic_energy_and_motion": "B 89%; stretches B–B antisymmetrically"}, {"frequency_cm-1": 601, "symmetry": "B", "area_percent_of_strongest": "<1", "kinetic_energy_and_motion": "B 89%; stretches B–B"}, {"frequency_cm-1": 601, "symmetry": "A", "area_percent_of_strongest": 34, "kinetic_energy_and_motion": "B 89%; stretches B–B"}, {"frequency_cm-1": 611, "symmetry": "B", "area_percent_of_strongest": "<1", "kinetic_energy_and_motion": "B 85%, H 15%; stretches B–B antisymmetrically"}, {"frequency_cm-1": 613, "symmetry": "A", "area_percent_of_strongest": "<1", "kinetic_energy_and_motion": "B 84%, H 16%; stretches B–B antisymmetrically"}, {"frequency_cm-1": 627, "symmetry": "A", "area_percent_of_strongest": 29, "kinetic_energy_and_motion": "B 75%, H 25%; stretches B–B"}, {"frequency_cm-1": 627, "symmetry": "B", "area_percent_of_strongest": "<1", "kinetic_energy_and_motion": "B 75%, H 25%; stretches B–B"}, {"frequency_cm-1": 635, "symmetry": "A", "area_percent_of_strongest": "<1", "kinetic_energy_and_motion": "B 91%; stretches B–B antisymmetrically"}, {"frequency_cm-1": 635, "symmetry": "A", "area_percent_of_strongest": "<1", "kinetic_energy_and_motion": "B 91%; stretches B–B antisymmetrically"}, {"frequency_cm-1": 636, "symmetry": "B", "area_percent_of_strongest": "<1", "kinetic_energy_and_motion": "B 91%; stretches B–B antisymmetrically"}, {"frequency_cm-1": 637, "symmetry": "B", "area_percent_of_strongest": "<1", "kinetic_energy_and_motion": "B 91%; stretches B–B antisymmetrically"}, {"frequency_cm-1": 675, "symmetry": "A", "area_percent_of_strongest": "<1", "kinetic_energy_and_motion": "B 79%, H 21%; stretches B–B antisymmetrically"}, {"frequency_cm-1": 677, "symmetry": "B", "area_percent_of_strongest": "<1", "kinetic_energy_and_motion": "B 79%, H 21%; stretches B–B antisymmetrically"}, {"frequency_cm-1": 679, "symmetry": "A", "area_percent_of_strongest": "<1", "kinetic_energy_and_motion": "B 81%, H 19%; stretches B–B antisymmetrically"}, {"frequency_cm-1": 679, "symmetry": "B", "area_percent_of_strongest": "<1", "kinetic_energy_and_motion": "B 80%, H 20%; stretches B–B antisymmetrically"}, {"frequency_cm-1": 686, "symmetry": "B", "area_percent_of_strongest": 2, "kinetic_energy_and_motion": "B 76%, H 24%; stretches B–B antisymmetrically"}, {"frequency_cm-1": 686, "symmetry": "A", "area_percent_of_strongest": "<1", "kinetic_energy_and_motion": "B 76%, H 24%; stretches B–B antisymmetrically"}, {"frequency_cm-1": 689, "symmetry": "B", "area_percent_of_strongest": "<1", "kinetic_energy_and_motion": "B 77%, H 23%; stretches B–B antisymmetrically"}, {"frequency_cm-1": 689, "symmetry": "A", "area_percent_of_strongest": 2, "kinetic_energy_and_motion": "B 77%, H 23%; stretches B–B antisymmetrically"}, {"frequency_cm-1": 694, "symmetry": "A", "area_percent_of_strongest": "<1", "kinetic_energy_and_motion": "B 94%; stretches B–B antisymmetrically"}, {"frequency_cm-1": 694, "symmetry": "B", "area_percent_of_strongest": "<1", "kinetic_energy_and_motion": "B 94%; stretches B–B antisymmetrically"}, {"frequency_cm-1": 708, "symmetry": "B", "area_percent_of_strongest": "<1", "kinetic_energy_and_motion": "B 76%, H 24%; stretches B–B"}, {"frequency_cm-1": 708, "symmetry": "A", "area_percent_of_strongest": 1, "kinetic_energy_and_motion": "B 71%, H 29%; stretches B–B"}, {"frequency_cm-1": 709, "symmetry": "B", "area_percent_of_strongest": "<1", "kinetic_energy_and_motion": "B 82%, H 18%; stretches B–B"}, {"frequency_cm-1": 710, "symmetry": "A", "area_percent_of_strongest": 9, "kinetic_energy_and_motion": "B 82%, H 18%; stretches B–B"}, {"frequency_cm-1": 710, "symmetry": "A", "area_percent_of_strongest": 3, "kinetic_energy_and_motion": "B 72%, H 28%; stretches B–B"}, {"frequency_cm-1": 710, "symmetry": "B", "area_percent_of_strongest": "<1", "kinetic_energy_and_motion": "B 70%, H 30%; stretches B–B"}, {"frequency_cm-1": 712, "symmetry": "A", "area_percent_of_strongest": 3, "kinetic_energy_and_motion": "B 67%, H 33%; stretches B–B"}, {"frequency_cm-1": 712, "symmetry": "B", "area_percent_of_strongest": "<1", "kinetic_energy_and_motion": "B 65%, H 35%; stretches B–B"}, {"frequency_cm-1": 739, "symmetry": "A", "area_percent_of_strongest": 1, "kinetic_energy_and_motion": "B 66%, H 34%; stretches B–B"}, {"frequency_cm-1": 740, "symmetry": "B", "area_percent_of_strongest": 3, "kinetic_energy_and_motion": "B 66%, H 34%; stretches B–B"}, {"frequency_cm-1": 740, "symmetry": "B", "area_percent_of_strongest": 2, "kinetic_energy_and_motion": "B 66%, H 34%; stretches B–B"}, {"frequency_cm-1": 741, "symmetry": "A", "area_percent_of_strongest": 6, "kinetic_energy_and_motion": "B 67%, H 33%; stretches B–B"}, {"frequency_cm-1": 745, "symmetry": "B", "area_percent_of_strongest": "<1", "kinetic_energy_and_motion": "B 69%, H 31%; stretches B–B"}, {"frequency_cm-1": 746, "symmetry": "A", "area_percent_of_strongest": 2, "kinetic_energy_and_motion": "B 67%, H 33%; stretches B–B"}, {"frequency_cm-1": 749, "symmetry": "A", "area_percent_of_strongest": "<1", "kinetic_energy_and_motion": "H 53%, B 47%"}, {"frequency_cm-1": 750, "symmetry": "B", "area_percent_of_strongest": "<1", "kinetic_energy_and_motion": "H 52%, B 48%"}, {"frequency_cm-1": 751, "symmetry": "B", "area_percent_of_strongest": 2, "kinetic_energy_and_motion": "B 52%, H 48%"}, {"frequency_cm-1": 751, "symmetry": "A", "area_percent_of_strongest": 12, "kinetic_energy_and_motion": "B 55%, H 45%; stretches B–B"}, {"frequency_cm-1": 753, "symmetry": "B", "area_percent_of_strongest": 1, "kinetic_energy_and_motion": "B 50%, H 50%"}, {"frequency_cm-1": 754, "symmetry": "A", "area_percent_of_strongest": 6, "kinetic_energy_and_motion": "B 50%, H 50%"}, {"frequency_cm-1": 758, "symmetry": "B", "area_percent_of_strongest": "<1", "kinetic_energy_and_motion": "B 54%, H 46%; stretches B–B antisymmetrically"}, {"frequency_cm-1": 758, "symmetry": "A", "area_percent_of_strongest": 7, "kinetic_energy_and_motion": "B 53%, H 47%"}, {"frequency_cm-1": 762, "symmetry": "A", "area_percent_of_strongest": 81, "kinetic_energy_and_motion": "B 62%, H 38%; stretches B–B"}, {"frequency_cm-1": 762, "symmetry": "B", "area_percent_of_strongest": 1, "kinetic_energy_and_motion": "B 62%, H 38%; stretches B–B"}, {"frequency_cm-1": 777, "symmetry": "B", "area_percent_of_strongest": "<1", "kinetic_energy_and_motion": "B 61%, H 39%; stretches B–B"}, {"frequency_cm-1": 777, "symmetry": "A", "area_percent_of_strongest": 1, "kinetic_energy_and_motion": "B 67%, H 33%; stretches B–B antisymmetrically"}, {"frequency_cm-1": 779, "symmetry": "B", "area_percent_of_strongest": "<1", "kinetic_energy_and_motion": "B 67%, H 33%; stretches B–B antisymmetrically"}, {"frequency_cm-1": 780, "symmetry": "A", "area_percent_of_strongest": "<1", "kinetic_energy_and_motion": "B 67%, H 33%; stretches B–B"}, {"frequency_cm-1": 783, "symmetry": "A", "area_percent_of_strongest": 2, "kinetic_energy_and_motion": "H 59%, B 41%; bends B₂₁H₁₈ groups"}, {"frequency_cm-1": 784, "symmetry": "B", "area_percent_of_strongest": "<1", "kinetic_energy_and_motion": "H 50%, B 50%"}, {"frequency_cm-1": 785, "symmetry": "B", "area_percent_of_strongest": 2, "kinetic_energy_and_motion": "H 55%, B 45%"}, {"frequency_cm-1": 786, "symmetry": "A", "area_percent_of_strongest": "<1", "kinetic_energy_and_motion": "B 50%, H 50%"}, {"frequency_cm-1": 790, "symmetry": "B", "area_percent_of_strongest": 1, "kinetic_energy_and_motion": "B 50%, H 50%"}, {"frequency_cm-1": 792, "symmetry": "A", "area_percent_of_strongest": 3, "kinetic_energy_and_motion": "B 75%, H 25%; stretches B–B antisymmetrically"}, {"frequency_cm-1": 792, "symmetry": "B", "area_percent_of_strongest": "<1", "kinetic_energy_and_motion": "B 84%, H 16%; stretches B–B antisymmetrically"}, {"frequency_cm-1": 793, "symmetry": "A", "area_percent_of_strongest": 1, "kinetic_energy_and_motion": "B 62%, H 38%; stretches B–B antisymmetrically"}, {"frequency_cm-1": 794, "symmetry": "B", "area_percent_of_strongest": "<1", "kinetic_energy_and_motion": "B 59%, H 41%; stretches B–B"}, {"frequency_cm-1": 796, "symmetry": "A", "area_percent_of_strongest": 2, "kinetic_energy_and_motion": "B 59%, H 41%; stretches B–B antisymmetrically"}, {"frequency_cm-1": 797, "symmetry": "A", "area_percent_of_strongest": "<1", "kinetic_energy_and_motion": "B 84%, H 16%; stretches B–B antisymmetrically"}, {"frequency_cm-1": 797, "symmetry": "B", "area_percent_of_strongest": "<1", "kinetic_energy_and_motion": "B 65%, H 35%; stretches B–B antisymmetrically"}, {"frequency_cm-1": 798, "symmetry": "B", "area_percent_of_strongest": "<1", "kinetic_energy_and_motion": "B 76%, H 24%; stretches B–B antisymmetrically"}, {"frequency_cm-1": 798, "symmetry": "A", "area_percent_of_strongest": "<1", "kinetic_energy_and_motion": "B 72%, H 28%; stretches B–B antisymmetrically"}, {"frequency_cm-1": 799, "symmetry": "B", "area_percent_of_strongest": "<1", "kinetic_energy_and_motion": "B 63%, H 37%; stretches B–B antisymmetrically"}, {"frequency_cm-1": 802, "symmetry": "A", "area_percent_of_strongest": 2, "kinetic_energy_and_motion": "H 54%, B 46%"}, {"frequency_cm-1": 823, "symmetry": "B", "area_percent_of_strongest": "<1", "kinetic_energy_and_motion": "B 53%, H 47%"}, {"frequency_cm-1": 823, "symmetry": "A", "area_percent_of_strongest": 1, "kinetic_energy_and_motion": "B 54%, H 46%"}, {"frequency_cm-1": 827, "symmetry": "B", "area_percent_of_strongest": 1, "kinetic_energy_and_motion": "B 54%, H 46%"}, {"frequency_cm-1": 827, "symmetry": "A", "area_percent_of_strongest": "<1", "kinetic_energy_and_motion": "B 54%, H 46%"}, {"frequency_cm-1": 829, "symmetry": "B", "area_percent_of_strongest": "<1", "kinetic_energy_and_motion": "B 50%, H 50%"}, {"frequency_cm-1": 832, "symmetry": "A", "area_percent_of_strongest": 14, "kinetic_energy_and_motion": "H 50%, B 50%"}, {"frequency_cm-1": 837, "symmetry": "B", "area_percent_of_strongest": "<1", "kinetic_energy_and_motion": "B 69%, H 31%; stretches B–B"}, {"frequency_cm-1": 837, "symmetry": "A", "area_percent_of_strongest": "<1", "kinetic_energy_and_motion": "B 59%, H 41%; stretches B–B antisymmetrically"}, {"frequency_cm-1": 838, "symmetry": "B", "area_percent_of_strongest": "<1", "kinetic_energy_and_motion": "B 58%, H 42%; stretches B–B antisymmetrically"}, {"frequency_cm-1": 839, "symmetry": "A", "area_percent_of_strongest": "<1", "kinetic_energy_and_motion": "B 65%, H 35%; stretches B–B"}, {"frequency_cm-1": 853, "symmetry": "A", "area_percent_of_strongest": "<1", "kinetic_energy_and_motion": "H 57%, B 43%; bends B₂₁H₁₈ groups"}, {"frequency_cm-1": 853, "symmetry": "B", "area_percent_of_strongest": "<1", "kinetic_energy_and_motion": "H 57%, B 43%; bends B₂₁H₁₈ groups"}, {"frequency_cm-1": 897, "symmetry": "B", "area_percent_of_strongest": 6, "kinetic_energy_and_motion": "B 50%, H 49%"}, {"frequency_cm-1": 897, "symmetry": "A", "area_percent_of_strongest": 3, "kinetic_energy_and_motion": "B 50%, H 50%"}, {"frequency_cm-1": 900, "symmetry": "B", "area_percent_of_strongest": 2, "kinetic_energy_and_motion": "H 51%, B 49%"}, {"frequency_cm-1": 900, "symmetry": "A", "area_percent_of_strongest": 6, "kinetic_energy_and_motion": "H 51%, B 49%"}, {"frequency_cm-1": 908, "symmetry": "B", "area_percent_of_strongest": 2, "kinetic_energy_and_motion": "H 59%, B 41%; bends B₂₁H₁₈ groups"}, {"frequency_cm-1": 909, "symmetry": "A", "area_percent_of_strongest": 1, "kinetic_energy_and_motion": "H 59%, B 41%; bends B₂₁H₁₈ groups"}, {"frequency_cm-1": 912, "symmetry": "A", "area_percent_of_strongest": 1, "kinetic_energy_and_motion": "H 65%, B 35%; bends B₂₁H₁₈ groups"}, {"frequency_cm-1": 912, "symmetry": "B", "area_percent_of_strongest": "<1", "kinetic_energy_and_motion": "B 56%, H 44%; stretches B–B antisymmetrically"}, {"frequency_cm-1": 913, "symmetry": "B", "area_percent_of_strongest": "<1", "kinetic_energy_and_motion": "H 66%, B 34%; bends B₂₁H₁₈ groups"}, {"frequency_cm-1": 913, "symmetry": "A", "area_percent_of_strongest": "<1", "kinetic_energy_and_motion": "B 55%, H 45%; stretches B–B antisymmetrically"}, {"frequency_cm-1": 916, "symmetry": "A", "area_percent_of_strongest": "<1", "kinetic_energy_and_motion": "H 79%, B 21%; bends B₂₁H₁₈ groups"}, {"frequency_cm-1": 916, "symmetry": "B", "area_percent_of_strongest": "<1", "kinetic_energy_and_motion": "H 79%, B 21%; bends B₂₁H₁₈ groups"}, {"frequency_cm-1": 918, "symmetry": "B", "area_percent_of_strongest": "<1", "kinetic_energy_and_motion": "H 80%, B 20%; bends B₂₁H₁₈ groups"}, {"frequency_cm-1": 919, "symmetry": "A", "area_percent_of_strongest": "<1", "kinetic_energy_and_motion": "H 79%, B 21%; bends B₂₁H₁₈ groups"}, {"frequency_cm-1": 922, "symmetry": "B", "area_percent_of_strongest": "<1", "kinetic_energy_and_motion": "H 57%, B 43%; bends B₂₁H₁₈ groups"}, {"frequency_cm-1": 922, "symmetry": "A", "area_percent_of_strongest": "<1", "kinetic_energy_and_motion": "H 57%, B 43%; bends B₂₁H₁₈ groups"}, {"frequency_cm-1": 923, "symmetry": "A", "area_percent_of_strongest": "<1", "kinetic_energy_and_motion": "B 50%, H 50%"}, {"frequency_cm-1": 923, "symmetry": "B", "area_percent_of_strongest": "<1", "kinetic_energy_and_motion": "B 50%, H 50%"}, {"frequency_cm-1": 927, "symmetry": "B", "area_percent_of_strongest": "<1", "kinetic_energy_and_motion": "H 59%, B 41%; bends B₂₁H₁₈ groups"}, {"frequency_cm-1": 928, "symmetry": "A", "area_percent_of_strongest": 2, "kinetic_energy_and_motion": "H 57%, B 43%; bends B₂₁H₁₈ groups"}, {"frequency_cm-1": 929, "symmetry": "A", "area_percent_of_strongest": "<1", "kinetic_energy_and_motion": "H 59%, B 41%; bends B₂₁H₁₈ groups"}, {"frequency_cm-1": 930, "symmetry": "B", "area_percent_of_strongest": 1, "kinetic_energy_and_motion": "H 63%, B 37%; bends B₂₁H₁₈ groups"}, {"frequency_cm-1": 930, "symmetry": "B", "area_percent_of_strongest": "<1", "kinetic_energy_and_motion": "H 65%, B 35%; bends B₂₁H₁₈ groups"}, {"frequency_cm-1": 931, "symmetry": "A", "area_percent_of_strongest": "<1", "kinetic_energy_and_motion": "H 71%, B 29%; bends B₂₁H₁₈ groups"}, {"frequency_cm-1": 939, "symmetry": "A", "area_percent_of_strongest": "<1", "kinetic_energy_and_motion": "H 72%, B 28%; bends B₂₁H₁₈ groups"}, {"frequency_cm-1": 939, "symmetry": "B", "area_percent_of_strongest": "<1", "kinetic_energy_and_motion": "H 72%, B 28%; bends B₂₁H₁₈ groups"}, {"frequency_cm-1": 942, "symmetry": "B", "area_percent_of_strongest": "<1", "kinetic_energy_and_motion": "H 68%, B 32%; bends B₂₁H₁₈ groups"}, {"frequency_cm-1": 943, "symmetry": "A", "area_percent_of_strongest": "<1", "kinetic_energy_and_motion": "H 64%, B 36%; bends B₂₁H₁₈ groups"}, {"frequency_cm-1": 944, "symmetry": "B", "area_percent_of_strongest": "<1", "kinetic_energy_and_motion": "H 68%, B 32%; bends B₂₁H₁₈ groups"}, {"frequency_cm-1": 945, "symmetry": "A", "area_percent_of_strongest": "<1", "kinetic_energy_and_motion": "H 69%, B 31%; bends B₂₁H₁₈ groups"}, {"frequency_cm-1": 948, "symmetry": "B", "area_percent_of_strongest": "<1", "kinetic_energy_and_motion": "H 58%, B 42%; bends B₂₁H₁₈ groups"}, {"frequency_cm-1": 948, "symmetry": "A", "area_percent_of_strongest": 1, "kinetic_energy_and_motion": "H 55%, B 45%"}, {"frequency_cm-1": 951, "symmetry": "A", "area_percent_of_strongest": "<1", "kinetic_energy_and_motion": "H 74%, B 26%; bends B₂₁H₁₈ groups"}, {"frequency_cm-1": 951, "symmetry": "B", "area_percent_of_strongest": "<1", "kinetic_energy_and_motion": "H 71%, B 29%; bends B₂₁H₁₈ groups"}, {"frequency_cm-1": 952, "symmetry": "A", "area_percent_of_strongest": "<1", "kinetic_energy_and_motion": "H 73%, B 27%; bends B₂₁H₁₈ groups"}, {"frequency_cm-1": 952, "symmetry": "B", "area_percent_of_strongest": "<1", "kinetic_energy_and_motion": "H 74%, B 26%; bends B₂₁H₁₈ groups"}, {"frequency_cm-1": 953, "symmetry": "A", "area_percent_of_strongest": "<1", "kinetic_energy_and_motion": "H 64%, B 36%; bends B₂₁H₁₈ groups"}, {"frequency_cm-1": 953, "symmetry": "B", "area_percent_of_strongest": "<1", "kinetic_energy_and_motion": "H 54%, B 46%"}, {"frequency_cm-1": 955, "symmetry": "A", "area_percent_of_strongest": 1, "kinetic_energy_and_motion": "H 56%, B 44%; bends B₂₁H₁₈ groups"}, {"frequency_cm-1": 957, "symmetry": "A", "area_percent_of_strongest": "<1", "kinetic_energy_and_motion": "H 74%, B 26%; bends B₂₁H₁₈ groups"}, {"frequency_cm-1": 957, "symmetry": "B", "area_percent_of_strongest": "<1", "kinetic_energy_and_motion": "H 74%, B 26%; bends B₂₁H₁₈ groups"}, {"frequency_cm-1": 957, "symmetry": "B", "area_percent_of_strongest": "<1", "kinetic_energy_and_motion": "H 66%, B 34%; bends B₂₁H₁₈ groups"}, {"frequency_cm-1": 964, "symmetry": "B", "area_percent_of_strongest": "<1", "kinetic_energy_and_motion": "H 59%, B 41%; bends B₂₁H₁₈ groups"}, {"frequency_cm-1": 967, "symmetry": "A", "area_percent_of_strongest": "<1", "kinetic_energy_and_motion": "H 60%, B 40%; bends B₂₁H₁₈ groups"}, {"frequency_cm-1": 969, "symmetry": "B", "area_percent_of_strongest": "<1", "kinetic_energy_and_motion": "H 55%, B 45%"}, {"frequency_cm-1": 970, "symmetry": "A", "area_percent_of_strongest": 1, "kinetic_energy_and_motion": "H 57%, B 43%; bends B₂₁H₁₈ groups"}, {"frequency_cm-1": 975, "symmetry": "B", "area_percent_of_strongest": "<1", "kinetic_energy_and_motion": "H 63%, B 37%; bends B₂₁H₁₈ groups"}, {"frequency_cm-1": 976, "symmetry": "A", "area_percent_of_strongest": "<1", "kinetic_energy_and_motion": "H 65%, B 35%; bends B₂₁H₁₈ groups"}, {"frequency_cm-1": 982, "symmetry": "B", "area_percent_of_strongest": "<1", "kinetic_energy_and_motion": "H 73%, B 27%; bends B₂₁H₁₈ groups"}, {"frequency_cm-1": 983, "symmetry": "A", "area_percent_of_strongest": "<1", "kinetic_energy_and_motion": "H 74%, B 26%; bends B₂₁H₁₈ groups"}, {"frequency_cm-1": 1002, "symmetry": "B", "area_percent_of_strongest": "<1", "kinetic_energy_and_motion": "H 68%, B 32%; bends B₂₁H₁₈ groups"}, {"frequency_cm-1": 1003, "symmetry": "A", "area_percent_of_strongest": 6, "kinetic_energy_and_motion": "H 68%, B 32%; bends B₂₁H₁₈ groups"}, {"frequency_cm-1": 1020, "symmetry": "B", "area_percent_of_strongest": "<1", "kinetic_energy_and_motion": "B 52%, H 48%"}, {"frequency_cm-1": 1024, "symmetry": "A", "area_percent_of_strongest": "<1", "kinetic_energy_and_motion": "H 51%, B 49%"}, {"frequency_cm-1": 1027, "symmetry": "A", "area_percent_of_strongest": "<1", "kinetic_energy_and_motion": "H 55%, B 45%; bends B₂₁H₁₈ groups"}, {"frequency_cm-1": 1028, "symmetry": "B", "area_percent_of_strongest": "<1", "kinetic_energy_and_motion": "H 56%, B 44%; bends B₂₁H₁₈ groups"}, {"frequency_cm-1": 1031, "symmetry": "B", "area_percent_of_strongest": "<1", "kinetic_energy_and_motion": "H 58%, B 42%; bends B₂₁H₁₈ groups"}, {"frequency_cm-1": 1032, "symmetry": "A", "area_percent_of_strongest": "<1", "kinetic_energy_and_motion": "H 56%, B 44%; bends B₂₁H₁₈ groups"}, {"frequency_cm-1": 1035, "symmetry": "B", "area_percent_of_strongest": "<1", "kinetic_energy_and_motion": "H 54%, B 46%; bends B₂₁H₁₈ groups"}, {"frequency_cm-1": 1035, "symmetry": "A", "area_percent_of_strongest": "<1", "kinetic_energy_and_motion": "H 58%, B 42%; bends B₂₁H₁₈ groups"}, {"frequency_cm-1": 1037, "symmetry": "A", "area_percent_of_strongest": 1, "kinetic_energy_and_motion": "H 55%, B 45%; bends B₂₁H₁₈ groups"}, {"frequency_cm-1": 1038, "symmetry": "B", "area_percent_of_strongest": 1, "kinetic_energy_and_motion": "H 57%, B 43%; bends B₂₁H₁₈ groups"}, {"frequency_cm-1": 1065, "symmetry": "A", "area_percent_of_strongest": "<1", "kinetic_energy_and_motion": "H 91%; bends B₂₁H₁₈ groups"}, {"frequency_cm-1": 1065, "symmetry": "B", "area_percent_of_strongest": "<1", "kinetic_energy_and_motion": "H 91%; bends B₂₁H₁₈ groups"}, {"frequency_cm-1": 1072, "symmetry": "B", "area_percent_of_strongest": "<1", "kinetic_energy_and_motion": "H 91%; bends B₂₁H₁₈ groups"}, {"frequency_cm-1": 1072, "symmetry": "A", "area_percent_of_strongest": "<1", "kinetic_energy_and_motion": "H 91%; bends B₂₁H₁₈ groups"}, {"frequency_cm-1": 1090, "symmetry": "B", "area_percent_of_strongest": "<1", "kinetic_energy_and_motion": "H 82%, B 18%; bends B₂₁H₁₈ groups"}, {"frequency_cm-1": 1090, "symmetry": "A", "area_percent_of_strongest": 4, "kinetic_energy_and_motion": "H 82%, B 18%; bends B₂₁H₁₈ groups"}, {"frequency_cm-1": 2601, "symmetry": "A", "area_percent_of_strongest": 3, "kinetic_energy_and_motion": "H 91%; stretches B–H"}, {"frequency_cm-1": 2605, "symmetry": "B", "area_percent_of_strongest": 16, "kinetic_energy_and_motion": "H 91%; stretches B–H"}, {"frequency_cm-1": 2606, "symmetry": "A", "area_percent_of_strongest": 11, "kinetic_energy_and_motion": "H 91%; stretches B–H"}, {"frequency_cm-1": 2608, "symmetry": "B", "area_percent_of_strongest": 3, "kinetic_energy_and_motion": "H 91%; stretches B–H"}, {"frequency_cm-1": 2612, "symmetry": "B", "area_percent_of_strongest": 3, "kinetic_energy_and_motion": "H 91%; stretches B–H"}, {"frequency_cm-1": 2612, "symmetry": "A", "area_percent_of_strongest": 8, "kinetic_energy_and_motion": "H 91%; stretches B–H"}, {"frequency_cm-1": 2612, "symmetry": "A", "area_percent_of_strongest": 36, "kinetic_energy_and_motion": "H 91%; stretches B–H"}, {"frequency_cm-1": 2612, "symmetry": "B", "area_percent_of_strongest": 3, "kinetic_energy_and_motion": "H 91%; stretches B–H"}, {"frequency_cm-1": 2619, "symmetry": "A", "area_percent_of_strongest": 32, "kinetic_energy_and_motion": "H 91%; stretches B–H"}, {"frequency_cm-1": 2620, "symmetry": "B", "area_percent_of_strongest": 5, "kinetic_energy_and_motion": "H 91%; stretches B–H"}, {"frequency_cm-1": 2622, "symmetry": "B", "area_percent_of_strongest": 10, "kinetic_energy_and_motion": "H 91%; stretches B–H"}, {"frequency_cm-1": 2622, "symmetry": "A", "area_percent_of_strongest": 8, "kinetic_energy_and_motion": "H 91%; stretches B–H"}, {"frequency_cm-1": 2629, "symmetry": "B", "area_percent_of_strongest": 5, "kinetic_energy_and_motion": "H 91%; stretches B–H"}, {"frequency_cm-1": 2629, "symmetry": "A", "area_percent_of_strongest": 16, "kinetic_energy_and_motion": "H 91%; stretches B–H"}, {"frequency_cm-1": 2632, "symmetry": "B", "area_percent_of_strongest": 3, "kinetic_energy_and_motion": "H 91%; stretches B–H"}, {"frequency_cm-1": 2633, "symmetry": "A", "area_percent_of_strongest": 8, "kinetic_energy_and_motion": "H 91%; stretches B–H"}, {"frequency_cm-1": 2634, "symmetry": "B", "area_percent_of_strongest": 7, "kinetic_energy_and_motion": "H 91%; stretches B–H"}, {"frequency_cm-1": 2635, "symmetry": "A", "area_percent_of_strongest": 47, "kinetic_energy_and_motion": "H 91%; stretches B–H"}, {"frequency_cm-1": 2645, "symmetry": "B", "area_percent_of_strongest": 14, "kinetic_energy_and_motion": "H 91%; stretches B–H"}, {"frequency_cm-1": 2646, "symmetry": "A", "area_percent_of_strongest": 29, "kinetic_energy_and_motion": "H 91%; stretches B–H"}, {"frequency_cm-1": 2649, "symmetry": "B", "area_percent_of_strongest": 4, "kinetic_energy_and_motion": "H 91%; stretches B–H"}, {"frequency_cm-1": 2653, "symmetry": "A", "area_percent_of_strongest": 53, "kinetic_energy_and_motion": "H 91%; stretches B–H"}, {"frequency_cm-1": 2653, "symmetry": "B", "area_percent_of_strongest": 24, "kinetic_energy_and_motion": "H 91%; stretches B–H"}, {"frequency_cm-1": 2654, "symmetry": "A", "area_percent_of_strongest": 65, "kinetic_energy_and_motion": "H 91%; stretches B–H"}, {"frequency_cm-1": 2691, "symmetry": "B", "area_percent_of_strongest": 2, "kinetic_energy_and_motion": "H 91%; stretches B–H"}, {"frequency_cm-1": 2691, "symmetry": "A", "area_percent_of_strongest": 17, "kinetic_energy_and_motion": "H 91%; stretches B–H"}, {"frequency_cm-1": 2710, "symmetry": "B", "area_percent_of_strongest": 3, "kinetic_energy_and_motion": "H 91%; stretches B–H"}, {"frequency_cm-1": 2710, "symmetry": "A", "area_percent_of_strongest": 6, "kinetic_energy_and_motion": "H 91%; stretches B–H"}, {"frequency_cm-1": 2725, "symmetry": "B", "area_percent_of_strongest": "<1", "kinetic_energy_and_motion": "H 91%; stretches B–H"}, {"frequency_cm-1": 2725, "symmetry": "A", "area_percent_of_strongest": "<1", "kinetic_energy_and_motion": "H 91%; stretches B–H"}, {"frequency_cm-1": 2746, "symmetry": "B", "area_percent_of_strongest": 15, "kinetic_energy_and_motion": "H 91%; stretches B–H"}, {"frequency_cm-1": 2746, "symmetry": "A", "area_percent_of_strongest": 35, "kinetic_energy_and_motion": "H 91%; stretches B–H"}, {"frequency_cm-1": 2751, "symmetry": "B", "area_percent_of_strongest": 8, "kinetic_energy_and_motion": "H 91%; stretches B–H"}, {"frequency_cm-1": 2751, "symmetry": "A", "area_percent_of_strongest": 42, "kinetic_energy_and_motion": "H 91%; stretches B–H"}, {"frequency_cm-1": 2754, "symmetry": "A", "area_percent_of_strongest": 36, "kinetic_energy_and_motion": "H 91%; stretches B–H"}, {"frequency_cm-1": 2754, "symmetry": "B", "area_percent_of_strongest": 22, "kinetic_energy_and_motion": "H 91%; stretches B–H"}], "optical_modes_by_where_symmetry_allows_them": {"Raman and infrared": "118A + 119B"}, "mean_electronic_permittivity": 2.98}, "structure": {"cell": {"a": 12.555, "b": 7.132, "c": 16.903, "beta": 95.56}, "sites": [["K", "2a", 0, -0.03, 0], ["K", "2b", 0, 0.2034, 0.5], ["B", "4c", 0.0197, 0.7564, 0.7096], ["B", "4c", 0.0359, 0.7834, 0.6093], ["B", "4c", 0.0477, 0.5541, 0.6532], ["B", "4c", 0.0717, 0.6978, 0.8393], ["B", "4c", 0.0984, 0.9474, 0.6796], ["B", "4c", 0.1187, 0.5752, 0.75], ["B", "4c", 0.1231, 0.465, 0.8456], ["B", "4c", 0.1332, 0.6286, 0.5805], ["B", "4c", 0.1513, 0.8218, 0.7663], ["B", "4c", 0.1606, 0.6372, 0.9205], ["B", "4c", 0.1632, 0.0997, 0.1755], ["B", "4c", 0.164, 0.8659, 0.5963], ["B", "4c", 0.1764, 0.8574, 0.8714], ["B", "4c", 0.1863, 0.494, 0.6608], ["B", "4c", 0.2087, 0.3362, 0.1821], ["B", "4c", 0.2104, 0.218, 0.0921], ["B", "4c", 0.2363, 0.4323, 0.791], ["B", "4c", 0.2382, 0.8984, 0.6876], ["B", "4c", 0.2402, 0.1916, 0.3678], ["B", "4c", 0.2425, 0.9818, 0.108], ["B", "4c", 0.2478, 0.1609, 0.2632], ["H", "4c", 0.0192, 0.4369, 0.3597], ["H", "4c", 0.018, 0.7298, 0.15], ["H", "4c", 0.0425, 0.8267, 0.4316], ["H", "4c", 0.0656, 0.7806, 0.2692], ["H", "4c", 0.067, 0.1039, 0.6845], ["H", "4c", 0.0658, 0.3371, 0.8565], ["H", "4c", 0.071, 0.0657, 0.1788], ["H", "4c", 0.1246, 0.629, 0.983], ["H", "4c", 0.1292, 0.5558, 0.5168], ["H", "4c", 0.1576, 0.005, 0.9], ["H", "4c", 0.1495, 0.2735, 0.0388], ["H", "4c", 0.1489, 0.4618, 0.1866], ["H", "4c", 0.1575, 0.1683, 0.3954], ["H", "4c", 0.1835, 0.9703, 0.5445], ["H", "4c", 0.2057, 0.8576, 0.0672], ["H", "4c", 0.1979, 0.5192, 0.3059], ["H", "4c", 0.2153, 0.3404, 0.6489], ["H", "4c", 0.2415, 0.7826, 0.2313]], "relaxed_in": "r²SCAN", "starting_structure": "a measured one from the Crystallography Open Database"}, "ground_state": {"method": "r²SCAN", "program": "dft", "energy_above_hull_meV_per_atom": 0, "magnetic_order": "none"}, "notes_on_the_results": {"notes": ["Its lines under 50 cm⁻¹ aren't counted among the strongest, in the shares or in the efficiencies. They lie close to the laser's own line, and their areas go nearly as the inverse square of an unsure frequency. As calculated, and in percent of the strongest line above 50 cm⁻¹, those areas are 8 at 34, 29 at 36, 3 at 45 and 4 at 46 cm⁻¹.", "The line at 762 cm⁻¹ is 81% as strong as the strongest, so a small error could make them change places.", "In the vibration at 363 cm⁻¹, with the largest move of an atom taken as 0.1 Å, the first-order changes of length include −0.03 to +0.08 Å for B–B (1.74 to 1.89 Å long, and changing most at 1.79).", "For the three strongest lines above 50 cm⁻¹, the sites with at least 15% of the kinetic energy are: none in the A line at 363 cm⁻¹; none in the A line at 762 cm⁻¹; H6 (54%) and H15 (19%) in the A line at 2654 cm⁻¹. An element's sites are numbered in the structure's order."]}, "run_times": {"this_property": ["r²SCAN DFPT Γ-point phonons, permittivity and Born charges with their ground state (80 atoms, 15 k-points, further k-points of its own for the field's response): 6.6 min on 16 vCPUs (Intel Xeon).", "r²SCAN DFPT Raman tensors and χ⁽²⁾ with their ground state (80 atoms, 9 k-points, 18-point k-mesh for the density and further k-points of its own for the field's response): 4.6 min on 16 vCPUs (Intel Xeon).", "Together these used 3.0 vCPU-hours."]}}